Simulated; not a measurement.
{"formula": "Cs2MgCrBr6", "space_group": "C2/m", "property": "electric field gradients and quadrupole couplings", "method": {"name": "r²SCAN+U+rVV10 (U = 1 eV on Cr)", "program": "dft", "known_error": "In our tests on 74 crystals, none a known magnet or with a U, 83 quadrupole couplings lay typically 10% from the measured ones, but small ones can be far off, and in four salts with nearly degenerate d orbitals Fe's Mössbauer splittings were mostly 1.6 to 3 times too large."}, "notes": ["The gradients are for atoms at rest. Vzz is the tensor's principal value of largest size. A coupling is the size of eQVzz/h, for the isotope's tabulated quadrupole moment Q (Stone, IAEA, INDC(NDS)-0833, 2021). A site's number counts its element's sites in the structure's order.", "The gradients are those of the magnetic state, whose order, uneven filling of the orbitals or slight distortion can give a site a gradient or an asymmetry that the structure's symmetry forbids. Where it makes a site's atoms differ, the largest is given. An NQR line leaves out the hyperfine field of that order, which would split it.", "The remaining notes are on the crystal's structure and ground state.", "In our tests on five chlorides and bromides, the gap in r²SCAN with a U was up to 1.5 eV too narrow.", "r²SCAN+U+rVV10 can choose the wrong magnetic order, or give one to a crystal that really has none.", "With a U, an order of the d orbitals can distort a crystal far more than it really does."], "caution": "Some of these results are doubtful; see the notes after them.", "structure": {"cell": {"a": 13.278, "b": 7.484, "c": 13.292, "beta": 108.13}, "sites": [["Cs", "4i", 0.1293, 0, 0.3719], ["Cs", "4i", 0.2917, 0, 0.8743], ["Mg", "2a", 0, 0, 0], ["Mg", "2d", 0, 0.5, 0.5], ["Cr", "4i", 0.4176, 0, 0.2424], ["Br", "4i", 0.1962, 0, 0.1164], ["Br", "4i", 0.3682, 0, 0.6144], ["Br", "8j", 0.0428, 0.256, 0.875], ["Br", "8j", 0.1183, 0.2599, 0.6343]], "relaxed_in": "r²SCAN+U+rVV10 (U = 1 eV on Cr)", "starting_structure": "a calculated one from the Alexandria database"}, "values": {"sites": {"Cs1": {"Vzz_1e21_V_per_m2": 2.35, "asymmetry": 0.27, "isotope": "133Cs", "quadrupole_coupling_size_MHz": 0.195, "highest_NQR_line_MHz": 0.042}, "Cs2": {"Vzz_1e21_V_per_m2": 1.38, "asymmetry": 0.81, "isotope": "133Cs", "quadrupole_coupling_size_MHz": 0.114, "highest_NQR_line_MHz": 0.023}, "Mg1": {"Vzz_1e21_V_per_m2": -1.48, "asymmetry": 0.01, "isotope": "25Mg", "quadrupole_coupling_size_MHz": 7.11, "highest_NQR_line_MHz": 2.13}, "Mg2": {"Vzz_1e21_V_per_m2": -0.43, "asymmetry": 0.77, "isotope": "25Mg", "quadrupole_coupling_size_MHz": 2.06, "highest_NQR_line_MHz": 0.567}, "Cr": {"Vzz_1e21_V_per_m2": -7.71, "asymmetry": 0.01, "isotope": "53Cr", "quadrupole_coupling_size_MHz": 28.0, "highest_NQR_line_MHz": 14.0}, "Br1": {"Vzz_1e21_V_per_m2": 17.6, "asymmetry": 0.01, "Vzz_axis": "towards a neighbouring Mg", "isotope": "79Br", "quadrupole_coupling_size_MHz": 131, "highest_NQR_line_MHz": 65.5}, "Br2": {"Vzz_1e21_V_per_m2": -8.71, "asymmetry": 0.85, "Vzz_axis": "along b", "isotope": "79Br", "quadrupole_coupling_size_MHz": 65.0, "highest_NQR_line_MHz": 36.2}, "Br3": {"Vzz_1e21_V_per_m2": 23.6, "asymmetry": 0.05, "Vzz_axis": "along its bonds to Cr and Mg", "isotope": "79Br", "quadrupole_coupling_size_MHz": 176, "highest_NQR_line_MHz": 88.2}, "Br4": {"Vzz_1e21_V_per_m2": -14.6, "asymmetry": 0.89, "Vzz_axis": "at 88° to its shortest bond (to Cr)", "isotope": "79Br", "quadrupole_coupling_size_MHz": 109, "highest_NQR_line_MHz": 61.4}}}, "ground_state": {"method": "r²SCAN+U+rVV10", "program": "dft", "energy_above_hull_meV_per_atom": 19, "magnetic_order": "ferromagnetic", "kind_of_order_is_decided_in_this_method": false}, "notes_on_the_results": {"notes": ["By Löwdin's projections, Br1's p orbital along the axis of Vzz holds 1.82 electrons, and the two across it 1.88 each on average; Br3's p orbital along the axis of Vzz holds 1.76 electrons, and the two across it 1.88 each on average; Br4's p orbital along the axis of Vzz holds 1.88 electrons, and the two across it 1.80 each on average. These counts move charge from anions to cations, so they compare only between sites with like neighbours, and to about 0.03 electron. In our tests an imbalance of under 0.2 electron followed the gradient poorly.", "Where the asymmetry is near 1, Vzz's sign and axis say little.", "The remaining notes are on the crystal's structure and ground state.", "The crystal's relaxation began in space group R-3m with 20 atoms in the primitive cell, and didn't keep that symmetry.", "The magnetic order is undecided, since the lowest states are too close to rank with confidence.", "The electrons with a U may settle in several states, and this is the lowest that a search found in this cell."]}, "run_times": {"this_property": ["r²SCAN+U+rVV10 single point with electric field gradients (20 atoms, 72 k-points, spin-polarised): 64 s on 16 vCPUs (Intel Xeon).", "r²SCAN+U+rVV10 single point (20 atoms, 72 k-points, spin-polarised): 81 s on 16 vCPUs (Intel Xeon).", "Together these used 39 vCPU-minutes."]}}